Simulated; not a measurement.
{"formula": "Ca3AgGa2", "space_group": "P4/mmm", "property": "plasma frequency and Fermi velocity", "method": {"name": "r²SCAN", "program": "The DFT code and BoltzTraP2 26.3.1", "known_error": "In our tests on 28 metals, its plasma frequencies missed the measured ones by 13% in the median and were mostly too high, most of all in the magnets Fe and FeSn, at 1.7 and 2.6 times the measured."}, "notes": ["BoltzTraP2 interpolated the bands from 860 irreducible k-points. The sums over the Fermi surface are at 300 K, without spin–orbit coupling. The plasma frequency is Drude's, unscreened. All electrons are taken to have one mean free path λ, which isn't calculated. Correlations that make electrons heavier are left out."], "values": {"plasma_frequency_eV": 5.56, "rms_fermi_velocity_1e5_m_per_s": 7.95, "resistivity_times_mean_free_path_1e-16_ohm_m2": 13.3, "lowest_plasma_frequency_eV": 4.99, "highest_plasma_frequency_eV": 5.83, "resistivity_times_mean_free_path_along_best_axis_1e-16_ohm_m2": 11.9, "resistivity_times_mean_free_path_along_worst_axis_1e-16_ohm_m2": 17.2}, "structure": {"cell": {"a": 3.662, "c": 10.979}, "sites": [["Ca", "1a", 0, 0, 0], ["Ca", "2g", 0, 0, 0.3292], ["Ag", "1d", 0.5, 0.5, 0.5], ["Ga", "2h", 0.5, 0.5, 0.1613]], "relaxed_in": "r²SCAN", "starting_structure": "a calculated one from the Alexandria database"}, "ground_state": {"method": "r²SCAN", "program": "dft", "energy_above_hull_meV_per_atom": 43, "magnetic_order": "none"}, "notes_on_the_results": {"notes": ["The plasma frequency is 5.83 eV in the ab plane and 4.99 along c, with a root mean square of 5.56. On their own k-mesh, these sums have 0.46 states per eV and atom at the Fermi level.", "The resistivity times λ is 11.9 × 10⁻¹⁶ Ω m² in the ab plane and 17.2 along c, with a harmonic mean of 13.3."]}, "run_times": {"this_property": ["r²SCAN single point with band energies, 2 runs (6 atoms, 288 k-points): 18 s (bands at 60 k-points) and 25 s (bands at 140 k-points) on 4 vCPUs (Intel Xeon).", "r²SCAN single point with band energies, 5 runs (6 atoms, 288 k-points): from 9 s (bands at 860 k-points) to 12 s (bands at 355 k-points) on 16 vCPUs, summing to 54 s.", "BoltzTraP2, band interpolation and Boltzmann transport, 4 runs (6 atoms, 6 bands): from 11 s (140 irreducible k-points) to 25 s (860 irreducible k-points) on 4 vCPUs (AMD EPYC), summing to 67 s.", "Together these used 22 vCPU-minutes."]}}